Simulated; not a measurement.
{"formula": "K2Hg3Sn2S8", "space_group": "Aea2", "property": "formation and cohesive energy", "units": {"formation energy": "eV per atom", "cohesive energy": "eV per atom"}, "notes": ["The measured volume is a single paper's, mostly at room temperature, and other papers' can differ from it by 1 or 2%.", "These energies are for 0 K, without zero-point motion, and without spin–orbit coupling unless their method names it.", "The starting structure is a measured one from the Crystallography Open Database, with 30 atoms in the primitive cell.", "A method without structure_from relaxed the crystal itself. Its time sums all of its runs on this crystal, with any search of magnetic orders. A method with structure_from starts from that ground state, whose runs its time leaves out, and so does one with relaxed_again_from, which then relaxes the crystal by its own method. Runs on elements and free atoms, which many crystals share, are mostly left out too. Machines differ, so like runs' times can differ severalfold. K-points are counted before symmetry."], "calculated": {"the local density approximation": [{"method": "LDA", "program": "our DFT code", "notes": ["Its PAW files were made for PBE, and in tests two programs' LDA formation energies typically differed by 0.01 eV per atom, and by 0.02 in oxides."], "values": {"formation energy": -0.547}, "volume_above_measured_percent": -6.0, "vCPU_hours": 0.57, "longest_run": "Our DFT code, LDA single point (30 atoms, 16 k-points, spin-polarised): 83 s on 4 vCPUs (AMD EPYC)"}], "GGAs": [{"method": "BLYP", "program": "our DFT code", "values": {"formation energy": -0.493}, "volume_above_measured_percent": 21.6, "vCPU_hours": 1.3, "longest_run": "Our DFT code, BLYP single point (30 atoms, 16 k-points, spin-polarised): 92 s on 4 vCPUs (AMD EPYC)"}, {"method": "PBE", "program": "VASP 6.6.1", "values": {"formation energy": -0.538}, "volume_above_measured_percent": 10.2, "notes_on_the_results": {"notes": ["Its formation energy is from bcc K (space group Im-3m), simple cubic Hg (space group Pm-3m, not its usual form), grey Sn (space group Fd-3m) and orthorhombic S₈ (space group Fddd)."]}}, {"method": "PBE", "program": "our DFT code", "values": {"formation energy": -0.54}, "volume_above_measured_percent": 10.2, "vCPU_hours": 0.72, "longest_run": "Our DFT code, PBE single point (30 atoms, 16 k-points, spin-polarised): 93 s on 4 vCPUs (AMD EPYC)"}, {"method": "PBEsol", "program": "our DFT code", "values": {"formation energy": -0.543}, "volume_above_measured_percent": 0.8, "vCPU_hours": 0.7, "longest_run": "Our DFT code, PBEsol single point (30 atoms, 16 k-points, spin-polarised): 93 s on 4 vCPUs (AMD EPYC)"}, {"method": "PBEsol", "program": "VASP 6.6.1", "values": {"formation energy": -0.541}, "volume_above_measured_percent": 0.5}, {"method": "revPBE", "program": "our DFT code", "values": {"formation energy": -0.482}, "volume_above_measured_percent": 20.2, "vCPU_hours": 1.0, "longest_run": "Our DFT code, revPBE single point (30 atoms, 16 k-points, spin-polarised): 94 s on 4 vCPUs (AMD EPYC)"}, {"method": "RPBE", "program": "our DFT code", "values": {"formation energy": -0.473}, "volume_above_measured_percent": 22.7, "vCPU_hours": 0.96, "longest_run": "Our DFT code, RPBE single point (30 atoms, 16 k-points, spin-polarised): 94 s on 4 vCPUs (AMD EPYC)", "notes_on_the_results": {"notes": ["Its formation energy is from bcc K (space group Im-3m), fcc Hg (space group Fm-3m, not its usual form), grey Sn (space group Fd-3m) and orthorhombic S₈ (space group Fddd)."]}}], "GGAs with dispersion forces": [{"method": "BEEF-vdW", "program": "VASP 6.6.1", "values": {"formation energy": -0.519}, "volume_above_measured_percent": 11.2, "notes_on_the_results": {"notes": ["Its formation energy is from bcc K (space group Im-3m), fcc Hg (space group Fm-3m, not its usual form; BEEF-vdW hardly binds mercury, so this is a much expanded insulator, and not the metal), grey Sn (space group Fd-3m) and orthorhombic S₈ (space group Fddd)."]}}, {"method": "optB86b-vdW", "program": "VASP 6.6.1", "values": {"formation energy": -0.565}, "volume_above_measured_percent": 0.5}, {"method": "optB88-vdW", "program": "VASP 6.6.1", "values": {"formation energy": -0.58}, "volume_above_measured_percent": 2.3}, {"method": "PBE+D3", "program": "our DFT code", "values": {"formation energy": -0.564}, "volume_above_measured_percent": 0.0, "vCPU_hours": 0.53, "longest_run": "Our DFT code, PBE+D3 single point (30 atoms, 16 k-points, spin-polarised): 95 s on 4 vCPUs (AMD EPYC)"}, {"method": "rev-vdW-DF2", "program": "VASP 6.6.1", "values": {"formation energy": -0.56}, "volume_above_measured_percent": 1.4}, {"method": "revPBE+D3", "program": "our DFT code", "values": {"formation energy": -0.57}, "volume_above_measured_percent": -2.1, "vCPU_hours": 0.75, "longest_run": "Our DFT code, revPBE+D3 single point with band energies (30 atoms, 16 k-points, bands at 35 k-points): 99 s on 16 vCPUs (Intel Xeon)"}, {"method": "rVV10", "program": "VASP 6.6.1", "values": {"formation energy": -0.548}, "volume_above_measured_percent": 2.7}, {"method": "vdW-DF-cx", "program": "VASP 6.6.1", "values": {"formation energy": -0.553}, "volume_above_measured_percent": -0.3}, {"method": "vdW-DF2", "program": "VASP 6.6.1", "values": {"formation energy": -0.533}, "volume_above_measured_percent": 12.4, "notes_on_the_results": {"notes": ["Its formation energy is from bcc K (space group Im-3m), fcc Hg (space group Fm-3m, not its usual form), grey Sn (space group Fd-3m) and orthorhombic S₈ (space group Fddd)."]}}, {"method": "vdW-DF3-opt2", "program": "VASP 6.6.1", "values": {"formation energy": -0.558}, "volume_above_measured_percent": 0.1}], "meta-GGAs": [{"method": "LAK", "program": "VASP 6.6.1", "values": {"formation energy": -0.615}, "volume_above_measured_percent": 6.3, "notes_on_the_results": {"notes": ["Its formation energy is from bcc K (space group Im-3m), fcc Hg (space group Fm-3m, not its usual form), grey Sn (space group Fd-3m) and orthorhombic S₈ (space group Fddd)."]}}, {"method": "MS2", "program": "VASP 6.6.1", "values": {"formation energy": -0.594}, "volume_above_measured_percent": 3.7}, {"method": "r²SCAN", "program": "our DFT code", "values": {"formation energy": -0.656, "cohesive energy": 2.87}, "volume_above_measured_percent": 4.0, "vCPU_hours": 1.4, "longest_run": "Our DFT code, r²SCAN single point with band energies (30 atoms, 16 k-points, bands at 34 k-points): 2.5 min on 16 vCPUs (Intel Xeon)"}, {"method": "r²SCAN", "program": "VASP 6.6.1", "values": {"formation energy": -0.659, "cohesive energy": 2.85}, "volume_above_measured_percent": 3.9}, {"method": "r²SCAN", "program": "ABINIT 10.8.3", "values": {"formation energy": -0.653}, "volume_above_measured_percent": 4.4}, {"method": "r²SCAN+D3", "program": "our DFT code", "values": {"formation energy": -0.665}, "volume_above_measured_percent": -0.1, "vCPU_hours": 0.66, "longest_run": "Our DFT code, r²SCAN+D3 single point (30 atoms, 50 k-points): 57 s on 16 vCPUs (Intel Xeon)"}, {"method": "r²SCAN+D4", "program": "our DFT code", "values": {"formation energy": -0.655}, "volume_above_measured_percent": 1.1, "vCPU_hours": 0.75, "longest_run": "Our DFT code, r²SCAN+D4 single point with band energies (30 atoms, 16 k-points, bands at 35 k-points): 63 s on 16 vCPUs (Intel Xeon)"}, {"method": "r²SCAN+rVV10", "program": "our DFT code", "values": {"formation energy": -0.655, "cohesive energy": 3.03}, "volume_above_measured_percent": -0.5, "vCPU_hours": 0.93, "longest_run": "Our DFT code, r²SCAN+rVV10 relaxation (30 atoms, 16 k-points, 7 steps): 86 s on 16 vCPUs (Intel Xeon)"}, {"method": "SCAN", "program": "VASP 6.6.1", "values": {"formation energy": -0.627}, "volume_above_measured_percent": 3.2}, {"method": "r²SCAN+rVV10, corrected for spin–orbit coupling", "program": "our DFT code", "structure_from": "r²SCAN+rVV10", "spin_orbit_shift_from": {"formation energy": "r²SCAN+rVV10+SOC in our DFT code"}, "values": {"formation energy": -0.656}, "vCPU_hours": 0.2, "longest_run": "Our DFT code, r²SCAN+rVV10+SOC single point with band energies (30 atoms, 9 k-points, bands at 12 k-points): 44 s on 16 vCPUs (AMD EPYC)"}, {"method": "r²SCAN, corrected for spin–orbit coupling", "program": "our DFT code", "structure_from": "r²SCAN", "spin_orbit_shift_from": {"formation energy": "r²SCAN+SOC in our DFT code"}, "values": {"formation energy": -0.659}, "vCPU_hours": 0.34, "longest_run": "Our DFT code, r²SCAN+SOC single point with band energies (30 atoms, 9 k-points, bands at 12 k-points): 77 s on 16 vCPUs (Intel Xeon)"}], "hybrid functionals": [{"method": "B3LYP", "program": "our DFT code", "values": {"formation energy": -0.592}, "volume_above_measured_percent": 15.6, "vCPU_hours": 3.8, "longest_run": "Our DFT code, B3LYP relaxation (30 atoms, 9 k-points, 9 steps): 2.6 min on 32 vCPUs (AMD EPYC)"}, {"method": "HSE06", "program": "our DFT code", "values": {"formation energy": -0.624}, "volume_above_measured_percent": 7.2, "vCPU_hours": 2.5, "longest_run": "Our DFT code, r²SCAN single point with band energies (30 atoms, 16 k-points, bands at 35 k-points): 94 s on 16 vCPUs (Intel Xeon)"}, {"method": "HSE06", "program": "VASP 6.6.1", "values": {"formation energy": -0.624}, "volume_above_measured_percent": 7.1}, {"method": "HSE06+D3", "program": "our DFT code", "values": {"formation energy": -0.653}, "volume_above_measured_percent": -3.8, "vCPU_hours": 2.4, "longest_run": "Our DFT code, r²SCAN+rVV10 relaxation (30 atoms, 16 k-points, 7 steps): 86 s on 16 vCPUs (Intel Xeon)"}, {"method": "HSEsol", "program": "our DFT code", "values": {"formation energy": -0.625}, "volume_above_measured_percent": 0.6, "vCPU_hours": 11, "longest_run": "Our DFT code, HSEsol relaxation (30 atoms, 9 k-points, 8 steps): 15 min on 32 vCPUs (Intel Xeon)"}, {"method": "PBE0", "program": "our DFT code", "values": {"formation energy": -0.633}, "volume_above_measured_percent": 6.9, "vCPU_hours": 3.3, "longest_run": "Our DFT code, PBE0 relaxation (30 atoms, 9 k-points, 7 steps): 2.6 min on 32 vCPUs (Intel Xeon)"}, {"method": "r²SCAN0", "program": "our DFT code", "values": {"formation energy": -0.701}, "volume_above_measured_percent": 3.2, "vCPU_hours": 3.3, "longest_run": "Our DFT code, r²SCAN0 single point with band energies (30 atoms, 16 k-points, bands at 1 k-point): 2.3 min on 32 vCPUs (Intel Xeon)"}, {"method": "r²SCANh", "program": "our DFT code", "values": {"formation energy": -0.674}, "volume_above_measured_percent": 3.7, "vCPU_hours": 3.3, "longest_run": "Our DFT code, r²SCANh relaxation (30 atoms, 9 k-points, 7 steps): 2.5 min on 32 vCPUs (AMD EPYC)"}, {"method": "HSE06, corrected for spin–orbit coupling", "program": "our DFT code", "structure_from": "HSE06", "spin_orbit_shift_from": {"formation energy": "r²SCAN+SOC in our DFT code"}, "values": {"formation energy": -0.628}, "vCPU_hours": 5.5, "longest_run": "Our DFT code, HSE06+SOC single point with band energies (30 atoms, 9 k-points, bands at 1 k-point): 9.1 min on 32 vCPUs (AMD EPYC)"}]}, "without_a_value": [{"methods": ["AM05 in VASP"], "why": "It ran, and gave no value of this that we count. Its report says: Elemental S couldn't be calculated in AM05, so there is no formation energy."}, {"methods": ["revTPSS in VASP"], "why": "Our set-up doesn't run it."}, {"methods": ["r²SCAN-L in VASP"], "why": "Our set-up doesn't run it."}, {"methods": ["OFR2 in VASP"], "why": "Our set-up doesn't run it."}]}